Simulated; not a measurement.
{"formula": "Zn2Sn2As3N", "space_group": "C2", "property": "point defect", "of": {"defect": "Tb on Zn's site"}, "method": {"name": "r²SCAN supercell at one k-point, searched from several starting structures in PBEsol, corrected for its size, and set against HSE06's band edges, with the 4f electrons of Tb held in the core, as many as Tb³⁺ has", "program": "VASP 6.6.1, with our DFT code for the band edges and the permittivity, and pydefect 0.10.1 for the correction", "known_error": "This sort of defect wasn't checked systematically, but donors' levels deeper than 0.1 eV were 0.4 eV from measured ones on average, and anion vacancies' 0.6 eV; any level at which the 4f shell of Tb gains or loses an electron is missing, and so is any charge that needs one; formation energies were 0.5 eV off for Schottky and Frenkel pairs, nearly all in halides, and a like calculation of neutral oxygen vacancies was 0.8 eV off; those tests had no host whose gap r²SCAN closes."}, "notes": ["Charges from +1 to −1 were calculated, in a supercell of 48 atoms whose images lie 10.5 Å apart. There, at one mean-value k-point, away from Γ, VASP relaxed eleven defect structures with PBEsol, and then, with r²SCAN, the best at each charge that the defect held. A relaxation stops, often at its first step in the second functional, once it is predicted to gain under 4 meV more in the first or 8 meV in the second, and that gain is counted. One that runs out of steps may have up to 50 meV left. The size correction (after Kumagai and Oba) uses a static permittivity of 16 to 21 by axis, from our DFT code's perturbation theory with r²SCAN. That functional gives this crystal next to no gap, so the permittivity is a rough one, from a coarse k-mesh that avoids the points of high symmetry.", "The 4f electrons of Tb are held in the core, so any band edge, level or trapping that they would bring is left out.", "The values leave out spin–orbit coupling."], "caution": "Some of these results are doubtful; see the notes after them.", "values": {"host_band_gap_eV": 0.28, "stable_charges": [1, 0], "transition_levels": [{"charges": "+1/0", "above_valence_band_eV": 0.28, "below_conduction_band_eV": 0.0, "kind": "shallow donor"}], "formation_energy_with_fermi_level_at_valence_band_top_eV": {"+1": 1.58, "0": 1.85}, "formation_energy_with_fermi_level_in_mid_gap_eV": 1.72, "growth_for_these_energies": {"chemical_potentials_from_elements_at_0_K_eV": {"Tb": -3.72, "Zn": -0.03}, "in_equilibrium_with": ["the phases into which the crystal would decompose, in its place", "elemental Sn", "solid ZnSnAs₂ from the Materials Project", "solid ZnSnN₂ from the Materials Project", "solid Zn₃As₂ from the Materials Project", "solid TbN from the Materials Project"]}}, "structure": {"cell": {"a": 12.356, "b": 5.621, "c": 5.576, "beta": 116.45}, "sites": [["Zn", "4c", 0.1066, 0, 0.8103], ["Sn", "4c", 0.1169, 0.4271, 0.3949], ["As", "2a", 0, 0.7284, 0], ["As", "4c", 0.2488, 0.7098, 0.7829], ["N", "2b", 0, 0.2142, 0.5]], "relaxed_in": "r²SCAN", "starting_structure": "a calculated one from the Open Quantum Materials Database"}, "ground_state": {"method": "r²SCAN", "program": "our DFT code", "energy_above_hull_meV_per_atom": 92, "magnetic_order": "none"}, "notes_on_the_results": {"notes": ["Aligned by the mean electrostatic potential, HSE06's valence-band top lies 0.20 eV below r²SCAN's, and its conduction-band bottom 0.08 eV above r²SCAN's, whose gap is 0.00 eV with the supercell's settings. Since its bands meet or nearly do, r²SCAN's edges needn't be the same states as HSE06's, so whatever rests on them is rough. Unless it is said below, a deep level stays put while those edges move, so its depth changes by that edge's shift.", "The level (+1/0) is shallow: no deeper state of its electron was found by a search that began in PBEsol, and a hydrogen-like model with a calculated band mass of 0.072 free-electron masses binds it by under 0.01 eV.", "At a charge of +1, it has 1 N at 2.22 Å and 3 As at 2.74 to 2.81 Å, where Zn had 1 N at 2.04 Å and 3 As at 2.45 to 2.53 Å, and lies 0.4 Å off the site.", "By these energies the crystal can't form from N₂ at 1000 K and 1 bar (−1.03 eV for N), so, of the growths that its competing phases allow, the one that needs the least of that gas is taken, whether or not it is the best. These energies put the crystal 92 meV per atom above its competing phases of other formulas, so it is taken as level with them, which narrows the chemical potentials' range or fixes them.", "With the Fermi level at the valence-band top, the formation energy is 3.67 eV at a charge of −1. By these runs that charge is never stable, and in a larger cell the defect may not keep it.", "No growth is in equilibrium with so unstable a crystal. Its own atoms' chemical potentials are on average 0.09 eV higher than those that are used, and one element's may be many times that, which would shift the formation energies, but not the levels.", "With so narrow a gap in r²SCAN the bands are far from parabolic, so the band mass is rough, and so is a shallow level's depth. Only the nearest neighbours are listed, so longer bonds may be left out.", "The remaining notes are on the crystal's structure and ground state.", "The ground state's bands, in r²SCAN, touch or overlap only slightly, and that functional can close a real gap."]}, "run_times": {"this_property": ["Our DFT code, r²SCAN single point (8 atoms, 48 k-points): 9 s on 4 vCPUs (Intel Xeon Platinum 8488C).", "Our DFT code, HSE06 single point with band energies, 3 runs (8 atoms, 5×5×5 k-mesh): from 2.7 min (bands at 2 k-points) to 3.3 min (bands at 5 k-points) on 16 vCPUs (AMD EPYC), summing to 9.0 min.", "Our DFT code, r²SCAN single point with band energies (8 atoms, 135 k-points, bands at 4 k-points): 19 s on 4 vCPUs (Intel Xeon Platinum 8488C).", "Our DFT code, r²SCAN DFPT permittivity and Born charges with their ground state (8 atoms, 48 k-points): 7.2 min on 4 vCPUs (AMD EPYC).", "Our DFT code, r²SCAN DFPT Γ-point phonons with their ground state (8 atoms, 48 k-points): 38 min on 4 vCPUs (Intel Xeon 6975P-C).", "pydefect, finite-size charge corrections, 10 runs: 1 to 3 s each on 4 vCPUs (AMD EPYC), summing to 17 s.", "Its runs, timed or not, include those on the perfect crystal, and any on an element, but not those behind its hull of competing phases."]}}